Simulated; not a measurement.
{"formula": "Ca3Cu2Si3", "space_group": "Cmcm", "property": "orbital make-up of the electronic states", "method": {"name": "r²SCAN, with Löwdin's projections of the states", "program": "our DFT code", "known_error": "In our tests on 61 crystals, our DFT code and VASP agreed within 0.05 eV on a centre and 1 point on a share nine times in ten, but another choice of orbitals often changes a share by 10 to 60% of itself, and typically moves a centre by 0.1 eV, or by 0.3 for an early metal's d and 0.7 for a metal's p."}, "notes": ["Our DFT code projects the states on free atoms' orbitals, made orthogonal by Löwdin's method, and our own script averages over energy, so counts and shares are approximate.", "A shell's centre is the mean energy of the middle 80% of its filled states, over all its element's atoms, and its marks are the means around their 10% and 90% points. Its count includes its share of the bonds, so a formally empty shell has one too.", "Energies are from the Fermi level, and states are counted down to −12 eV, or −17 for Si 3p. A shell may have gaps between its marks, so its centre is a mean and needn't be a level. Weight in a distant band can pull a mark far out, and the centre too.", "Densities of states are of both spins, and are converged to about 5%, except beside narrow peaks and in dips. Those at the Fermi level are averaged over about 0.1 eV, so beside a steep edge they take in its tail.", "The rest of the states lies in shells that aren't named, such as most elements' outer s, or in no orbital, as between the atoms. Most metals' empty p shells aren't projected on, so their neighbours' counts and shares take in part of that weight.", "The empty d shell of Ca is projected on for the shares, and not for the counts.", "The d shell of Ca is wide enough to take in part of the neighbours' states, so its weight at the Fermi level can be too high."], "values": {"filled_shells": {"Cu 3d": {"electrons_per_atom": 9.8, "centre_eV": -3.28, "lower_mark_eV": -3.8, "upper_mark_eV": -2.5}, "Si 3p": {"electrons_per_atom": 3.7, "centre_eV": -2.18, "lower_mark_eV": -4.8, "upper_mark_eV": -0.4}}, "states_at_the_fermi_level_per_eV_per_atom": 0.43, "mean_states_per_eV_per_atom_in_ranges_from_the_fermi_level": {"−1.5 to 0 eV": 0.57, "−0.3 to 0 eV": 0.45, "0 to 0.3 eV": 0.38, "0 to 1.5 eV": 0.35}, "shares_at_the_fermi_level_percent": {"Si 3p": 53, "Ca 3d": 29, "Cu 3d": 7, "the rest": 11}, "states_at_the_fermi_level_per_eV_per_atom_of_its_element": {"Ca 3d": 0.34, "Cu 3d": 0.12, "Si 3p": 0.6}}, "structure": {"cell": {"a": 4.061, "b": 10.859, "c": 15.161}, "sites": [["Ca", "4c", 0, 0.0591, 0.25], ["Ca", "8f", 0, 0.3529, 0.0957], ["Cu", "8f", 0, 0.3575, 0.6185], ["Si", "4c", 0, 0.7683, 0.25], ["Si", "8f", 0, 0.0747, 0.0546]], "relaxed_in": "r²SCAN", "starting_structure": "a calculated one from the Alexandria database"}, "ground_state": {"method": "r²SCAN", "program": "our DFT code", "energy_above_hull_meV_per_atom": 17, "magnetic_order": "none"}, "notes_on_the_results": {"notes": ["Within 1.5 eV of the Fermi level the density of states, per eV and atom and averaged over about 0.1 eV, is highest (0.79) at −0.80 eV. It stays above half of that from −2.08 to +0.13 eV, which reaches beyond those 1.5 eV. Within 1.5 eV of the Fermi level it is lowest (0.15) at +0.65 eV."]}, "run_times": {"this_property": ["Our DFT code, r²SCAN single point with density of states, 2 runs (16 atoms, 243 k-points, 1,445-point k-mesh for the density of states): 46 to 50 s each on 16 vCPUs (AMD EPYC).", "Of these, the runs added for the analysis of the shells (methods run: r²SCAN) used 13 vCPU-minutes.", "Of these, the runs added for the analysis of the Fermi level (methods run: r²SCAN) used 12 vCPU-minutes.", "A calculation may also rest on runs that weren't added for it."]}}